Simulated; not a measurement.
{"formula": "MgZn3O4", "space_group": "Pmn2_1", "property": "point defect", "of": {"defect": "interstitial H"}, "method": {"name": "HSE06 supercell at one k-point, with the atoms held where r²SCAN left them after a search in PBEsol, and corrected for its size", "program": "VASP 6.6.1, with our DFT code for the band gap and the permittivities, and pydefect 0.10.1 for the correction", "known_error": "Hydrogen's levels were 0.09 eV from measured ones on average in eight semiconductors, though in wide gaps it came out deep where a shallow state is also seen."}, "notes": ["Charges from +1 to −1 were calculated, in a supercell of 64 atoms whose images lie 10.0 Å apart. There, at one mean-value k-point, away from Γ, VASP relaxed twelve defect structures with PBEsol, and then, with r²SCAN, the best at each charge that the defect held. A relaxation stops, often at its first step in the second functional, once it is predicted to gain under 4 meV more in the first or 8 meV in the second, and that gain is counted. One that runs out of steps may have up to 50 meV left. The size correction (after Kumagai and Oba) uses a static permittivity of 7.6 to 8.5 by axis.", "Only its likeliest places were calculated, so a lower one may have been missed. Only the nearest neighbours are listed, so longer bonds may be left out.", "The remaining notes are on the crystal's structure and ground state.", "The gap of an oxide of Zn, Cd, In or tetravalent Sn in r²SCAN is often half the real one."], "caution": "Some of these results are doubtful; see the notes after them.", "values": {"host_band_gap_eV": 3.2, "stable_charges": [1, 0], "transition_levels": [{"charges": "+1/0", "above_valence_band_eV": 3.15, "below_conduction_band_eV": 0.06, "kind": "shallow donor"}]}, "structure": {"cell": {"a": 6.486, "b": 5.617, "c": 5.187}, "sites": [["Mg", "2a", 0, 0.1659, 0], ["Zn", "2a", 0, 0.8307, 0.4997], ["Zn", "4b", 0.2499, 0.3342, 0.5], ["O", "2a", 0, 0.1657, 0.6195], ["O", "2a", 0, 0.8339, 0.1175], ["O", "4b", 0.2487, 0.3326, 0.1178]], "relaxed_in": "r²SCAN", "starting_structure": "a calculated one from the Alexandria database"}, "ground_state": {"method": "r²SCAN", "program": "our DFT code", "energy_above_hull_meV_per_atom": 24, "magnetic_order": "none"}, "notes_on_the_results": {"notes": ["VASP then ran HSE06 on three of the defect's structures and on the perfect cell, with the atoms held. Those are the states that were stable in r²SCAN or might become so, and the hybrid hasn't tested any other charge. The valence-band top is the perfect cell's highest level, moved by r²SCAN's step from its k-point to the true top, and the gap of 3.2 eV is HSE06's by our DFT code.", "As the Fermi level rises through the gap, the defect's charge goes from +1 to 0. (+1/0) is shallow: no deeper state of its electron was found, and a hydrogen-like model with a calculated band mass of 0.27 free-electron masses binds it by roughly 0.058 eV. No negative state was found to be stable in the gap (though the crossing (+1/−1) lies only 0.23 eV inside the conduction band).", "Counting from the valence-band top, the study from r²SCAN's energies, in the same gap, has (+1/0) shallow, about 0.058 eV from the conduction-band bottom by a hydrogen-like model.", "At a charge of +1, it has 1 O at 0.98 Å.", "In HSE06 some of the charge is in a band at a charge of 0, so that state is left out.", "These further numbers aren't settled. A state at a charge of 0 isn't counted, since some of the charge is in a band. If it is counted, then by HSE06's own states, at +1, 0 and −1, (+1/0) lies 0.37 eV inside the conduction band. The energy of so spread an electron depends on the cell. At its one k-point, the perfect crystal's lowest empty level lies 0.85 eV above the conduction-band bottom, and the electron gains up to 0.17 eV by exchange with itself.", "A shallow level's depth isn't the hybrid's own, since the model takes its mass and permittivity from the study in r²SCAN. HSE06 often makes so wide a gap too narrow, by a few tenths of an eV or, in the widest, by over 2 eV, so levels may lie further from one edge or both than is given, and one just inside the true gap may be missed."]}, "run_times": {"this_property": ["Our DFT code, r²SCAN single point (16 atoms, 48 k-points): 11 s on 4 vCPUs (AMD EPYC).", "Our DFT code, HSE06 single point with band energies (16 atoms, 54 k-points, bands at 1 k-point): 48 s on 16 vCPUs (AMD EPYC).", "Our DFT code, r²SCAN single point with band energies (16 atoms, 108 k-points, bands at 4 k-points): 14 s on 4 vCPUs (AMD EPYC).", "Our DFT code, r²SCAN DFPT Γ-point phonons, permittivity and Born charges with their ground state (16 atoms, 96 k-points, further k-points of its own for the field's response): 77 s on 16 vCPUs (AMD EPYC).", "pydefect, finite-size charge corrections, 14 runs: 2 to 3 s each on 4 vCPUs (AMD EPYC), summing to 29 s.", "Its runs, timed or not, include those on the perfect crystal, and the semilocal search for the defect's structures."]}}